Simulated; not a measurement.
{"material": "amorphous SiO₂/largely crystalline HfO₂ with an oxide layer of 75% Al and 25% Y", "family": "dipole layers between amorphous silica and largely crystalline hafnia", "design": {"dopant": "Al", "codopant": "Y", "share": 25}, "added_cations_1e14_per_cm2": {"Al": 5.44, "Y": 1.81}, "method": "Learned potentials made this structure. NEP89 quenched the two films, and PET-MAD relaxed them, and then, with every mass set to 25 u, melted the middle of the stack at 5000 K, held it at 3200 K for 4.5 ps, cooled it to 1400 K in 9 ps and then to 100 K, and relaxed it. r²SCAN at 500 eV (PAW, Γ point, dipole correction) then relaxed it for up to 12 steps, towards 0.12 eV/Å. Atoms tagged 0 stayed where the potentials put them, and those tagged 2 moved as one body. The undoped stacks' and crystalline oxides' values were calculated beforehand in the DFT code, with the same PAW files. A threshold shift is the vacuum step of a blank, which is the same stack with a layer of HfO₂, less this stack's.", "check_against_measurements": "This method missed its check: for six elements, differences between mean shifts were 0.32 V off, where 0.25 was allowed and predicting no change gives 0.44. That supports a large change's direction, and not its size. The other quantities are unchecked. Measured with Al alone, in other stacks: +40 mV for each 10¹⁴/cm² (Suarez-Segovia et al., IEEE Electron Device Letters), and +0.12 V for 0.56 nm of its oxide (Zheng et al., IEEE Transactions on Electron Devices, 2022). Measured with Y alone, in other stacks: −0.14 V for 0.1 nm of its oxide, and −0.22 V for 0.7 nm (Zheng et al., IEEE Transactions on Electron Devices, 2022).", "limits": "There is no silicon channel, gate metal or fixed charge, and the layer was put at the interface by hand. The potentials have no explicit long-range electrostatics. PET-MAD's energies favour large dipoles more than r²SCAN's do, so it probably exaggerates differences between layers. The slab's free faces can set its gap. The melt's height is fixed by an assumed volume for each oxide, which the added thickness mostly repeats.", "note": "This is one small glass. Its step scatters from glass to glass by 0.6 to 1.2 V, depending on the layer, so only the mean of many is a prediction. A state's shares are as the DFT code divides it among the atoms, and another division would give other shares.", "zero_of_the_shifts": "The blank only adds HfO₂ to HfO₂, which should shift nothing, yet its vacuum step lies 0.26 ± 0.05 V from that of the stack with no layer, for an unknown cause. So the zero of these shifts is unsure by about that much, and those from the blank were mostly more negative than the measured ones. This layer's mean shift is negative from the blank and positive from the stack with no layer, so the calculation doesn't show which way it moves a threshold.", "threshold_shift_of_all_cells_V": {"mean": -0.074, "standard_error": 0.081, "cells": 128, "mean_from_the_stack_with_no_layer": 0.19}, "r2SCAN": {"vacuum_step_hafnia_less_silica_eV": -0.29, "slab_gap_eV": 3.891, "highest_filled_state_shares": {"Si": 0.0, "O": 0.95, "Hf": 0.05, "Y": 0.0, "Al": 0.0}, "lowest_empty_state_shares": {"Si": 0.04, "O": 0.58, "Hf": 0.23, "Y": 0.06, "Al": 0.09}, "threshold_shift_V": -1.128, "largest_force_left_eV_per_angstrom": 0.075, "dopants": {"Al": {"effective_coordination_number": 3.99, "oxygen_bond_angstrom": 1.779, "share_of_its_oxygens_on_Si": 0.43, "share_of_its_oxygens_on_Hf": 0.62}, "Y": {"effective_coordination_number": 4.69, "oxygen_bond_angstrom": 2.207, "share_of_its_oxygens_on_Si": 0.45, "share_of_its_oxygens_on_Hf": 0.64}}, "Si_O_Si_bridges": 41, "oxygens_on_one_Si": 13, "O_O_bonds": 0}, "structure_from_the_learned_potentials": {"cell_angstrom": [10.5, 10.5, 29.0], "elements": "Si O O Si Si Si Si O O Si Si O Si O O O O O O Si O O Si O O O O Si O Si O Si O O O O O O Si O O O Si O Si O Si Si O Si O Si Si O O Si O O O O O O O Si O Si O O O O O O O O O Hf Hf Hf O O O Hf O Hf O Hf O Hf Hf Hf O O O Hf O O Hf Hf O O Hf Hf O O O Hf O O Hf O O Hf O O O O O Hf Hf O O Hf O O Hf O O Hf Hf O O O O O O O O O O O Hf O O O Y O O O Al Al O O Al O O O O Y Al O O Al Al O", "tags": "00011000001101010111011001100101111101110100111110001101111001001010101012121222221222212211211211212121112211121121212211221222211121121121112211111111111111111111", "positions_angstrom": [[0.76, 0.581, 6.083], [4.452, 4.374, 8.249], [8.65, 3.185, 6.972], [4.622, 3.735, 12.278], [9.859, 5.019, 10.627], [4.683, 7.5, 6.782], [5.706, 1.906, 6.175], [0.191, 9.733, 6.789], [2.17, 0.05, 5.43], [8.631, 1.666, 6.383], [6.443, 7.434, 10.772], [4.843, 7.424, 10.535], [9.533, 9.768, 7.932], [0.414, 2.617, 13.736], [4.379, 6.017, 6.169], [0.13, 3.887, 11.451], [1.183, 1.844, 7.008], [1.369, 0.374, 10.091], [8.439, 5.158, 11.348], [8.385, 1.147, 12.76], [5.341, 3.475, 5.91], [5.65, 10.363, 9.774], [3.757, 7.78, 15.811], [3.704, 10.429, 7.685], [3.813, 7.754, 8.138], [5.673, 10.124, 12.676], [0.143, 6.446, 10.72], [9.352, 4.511, 7.576], [2.787, 3.875, 6.272], [0.56, 2.552, 12.185], [4.206, 8.718, 5.792], [7.359, 5.262, 12.509], [9.678, 9.941, 9.531], [5.146, 8.012, 15.087], [8.46, 10.264, 13.519], [7.453, 1.025, 11.402], [7.197, 1.58, 5.632], [7.163, 8.858, 11.063], [3.333, 4.234, 9.413], [6.729, 6.772, 12.27], [8.646, 0.603, 7.625], [4.086, 3.758, 10.749], [1.56, 3.396, 7.219], [2.054, 3.38, 8.765], [3.472, 7.256, 9.652], [3.79, 4.786, 13.155], [1.103, 7.615, 11.381], [2.652, 0.992, 10.838], [2.24, 8.081, 10.297], [7.62, 7.162, 7.931], [9.89, 1.242, 5.389], [4.726, 0.668, 8.715], [6.424, 10.291, 11.21], [3.18, 10.489, 11.947], [8.622, 8.436, 7.928], [0.049, 10.314, 10.797], [7.154, 6.804, 9.46], [3.721, 1.439, 9.726], [4.656, 2.276, 12.982], [9.582, 4.357, 9.172], [0.354, 4.46, 6.94], [7.961, 5.128, 14.014], [4.675, 0.869, 5.455], [4.265, 4.461, 6.624], [0.226, 8.986, 11.685], [3.661, 10.243, 6.06], [2.865, 5.758, 9.681], [8.454, 5.859, 7.347], [1.783, 7.176, 12.758], [5.608, 1.663, 7.792], [10.001, 1.17, 11.79], [6.298, 7.531, 7.044], [5.497, 6.166, 17.773], [6.558, 1.467, 23.608], [4.048, 8.13, 17.368], [5.12, 1.466, 22.082], [3.734, 3.074, 19.508], [10.375, 4.962, 22.078], [6.232, 10.215, 21.796], [9.003, 4.96, 23.546], [3.706, 6.722, 21.603], [10.37, 1.466, 22.079], [2.689, 4.494, 18.558], [5.118, 8.467, 22.088], [3.704, 10.219, 21.6], [7.705, 10.214, 23.18], [8.964, 3.206, 21.595], [4.004, 6.606, 19.223], [7.708, 6.714, 23.181], [7.709, 3.211, 23.178], [9.294, 0.486, 17.625], [6.197, 4.19, 12.274], [3.747, 8.471, 23.56], [9.138, 6.064, 15.743], [4.899, 3.071, 17.798], [8.958, 6.716, 21.596], [4.167, 10.379, 19.206], [7.396, 0.757, 17.364], [1.306, 8.466, 23.607], [6.605, 1.974, 15.851], [2.455, 6.716, 23.185], [9.088, 3.21, 19.466], [6.241, 3.214, 21.787], [0.419, 5.038, 16.235], [10.056, 6.886, 17.797], [0.891, 5.139, 18.194], [0.992, 3.214, 21.787], [6.564, 4.962, 23.608], [0.632, 0.921, 18.358], [6.044, 10.121, 18.37], [3.045, 3.445, 15.585], [2.457, 3.214, 23.182], [3.903, 0.543, 17.232], [2.011, 6.877, 18.763], [0.984, 6.716, 21.794], [4.602, 8.415, 19.876], [0.982, 10.217, 21.794], [6.265, 8.226, 17.288], [2.453, 10.217, 23.184], [8.999, 8.466, 23.551], [7.869, 5.026, 19.063], [4.566, 2.142, 15.997], [3.748, 1.466, 23.557], [3.713, 3.212, 21.599], [6.493, 4.379, 17.723], [6.233, 6.717, 21.797], [1.312, 4.963, 23.608], [10.369, 8.467, 22.08], [5.124, 4.963, 22.084], [7.478, 2.538, 18.518], [3.692, 0.589, 14.82], [0.13, 3.107, 18.004], [8.955, 10.217, 21.594], [10.128, 1.562, 20.003], [1.567, 9.592, 18.073], [6.559, 8.465, 23.611], [10.244, 8.284, 19.946], [5.526, 4.174, 15.358], [1.306, 1.469, 23.609], [8.021, 4.286, 16.347], [8.802, 6.823, 19.529], [5.002, 1.477, 19.99], [3.752, 4.965, 23.553], [8.998, 1.461, 23.553], [0.912, 2.986, 15.693], [8.088, 2.463, 13.607], [7.426, 7.913, 18.825], [3.022, 6.364, 15.321], [2.618, 10.378, 16.162], [7.253, 3.502, 14.866], [1.322, 1.022, 16.384], [10.346, 7.236, 14.755], [3.906, 4.814, 14.862], [10.258, 5.0, 19.892], [2.033, 2.261, 11.639], [4.877, 4.893, 19.967], [2.491, 1.477, 19.249], [7.079, 8.756, 14.159], [4.244, 0.588, 13.158], [2.427, 8.711, 15.369], [7.615, 7.265, 15.983], [1.527, 7.341, 14.435], [0.785, 8.122, 18.571], [7.01, 9.734, 16.071]]}, "structure_after_r2SCAN": {"cell_angstrom": [10.5, 10.5, 29.0], "elements": "Si O O Si Si Si Si O O Si Si O Si O O O O O O Si O O Si O O O O Si O Si O Si O O O O O O Si O O O Si O Si O Si Si O Si O Si Si O O Si O O O O O O O Si O Si O O O O O O O O O Hf Hf Hf O O O Hf O Hf O Hf O Hf Hf Hf O O O Hf O O Hf Hf O O Hf Hf O O O Hf O O Hf O O Hf O O O O O Hf Hf O O Hf O O Hf O O Hf Hf O O O O O O O O O O O Hf O O O Y O O O Al Al O O Al O O O O Y Al O O Al Al O", "tags": "00011000001101010111011001100101111101110100111110001101111001001010101012121222221222212211211211212121112211121121212211221222211121121121112211111111111111111111", "positions_angstrom": [[0.76, 0.581, 6.083], [4.452, 4.374, 8.249], [8.65, 3.185, 6.972], [4.704, 3.57, 12.166], [9.974, 4.964, 10.609], [4.683, 7.5, 6.782], [5.706, 1.906, 6.175], [0.191, 9.733, 6.789], [2.17, 0.05, 5.43], [8.631, 1.666, 6.383], [6.473, 7.308, 10.731], [4.867, 7.349, 10.53], [9.533, 9.768, 7.932], [0.251, 2.763, 13.63], [4.379, 6.017, 6.169], [0.425, 3.819, 11.222], [1.183, 1.844, 7.008], [1.386, 0.373, 10.05], [8.646, 4.984, 11.487], [8.413, 0.992, 12.704], [5.341, 3.475, 5.91], [5.669, 10.306, 9.713], [3.864, 7.439, 15.668], [3.704, 10.429, 7.685], [3.813, 7.754, 8.138], [5.777, 9.914, 12.569], [0.163, 6.438, 10.656], [9.352, 4.511, 7.576], [2.787, 3.875, 6.272], [0.598, 2.522, 12.129], [4.206, 8.718, 5.792], [7.412, 5.09, 12.479], [9.697, 9.922, 9.525], [5.264, 7.543, 14.937], [8.528, 10.088, 13.418], [7.531, 0.879, 11.316], [7.197, 1.58, 5.632], [7.233, 8.725, 10.908], [3.322, 4.229, 9.397], [6.828, 6.627, 12.199], [8.646, 0.603, 7.625], [4.05, 3.697, 10.7], [1.56, 3.396, 7.219], [2.054, 3.38, 8.765], [3.492, 7.235, 9.643], [3.862, 4.543, 13.115], [1.146, 7.579, 11.326], [2.689, 0.892, 10.832], [2.257, 8.082, 10.239], [7.62, 7.162, 7.931], [9.89, 1.242, 5.389], [4.726, 0.668, 8.715], [6.501, 10.153, 11.108], [3.281, 10.281, 11.79], [8.622, 8.436, 7.928], [0.09, 10.283, 10.776], [7.155, 6.666, 9.414], [3.729, 1.423, 9.728], [4.795, 2.057, 12.716], [9.582, 4.357, 9.172], [0.354, 4.46, 6.94], [7.905, 4.902, 14.009], [4.675, 0.869, 5.455], [4.265, 4.461, 6.624], [0.291, 8.956, 11.661], [3.661, 10.243, 6.06], [2.86, 5.75, 9.669], [8.454, 5.859, 7.347], [1.862, 7.054, 12.647], [5.608, 1.663, 7.792], [10.035, 1.121, 11.764], [6.298, 7.531, 7.044], [5.506, 5.742, 17.636], [6.647, 0.914, 23.462], [4.143, 7.823, 17.211], [5.209, 0.913, 21.937], [3.768, 2.511, 19.396], [10.464, 4.408, 21.932], [6.321, 9.662, 21.65], [9.092, 4.407, 23.401], [3.795, 6.168, 21.457], [10.459, 0.912, 21.934], [2.762, 4.05, 18.571], [5.206, 7.914, 21.942], [3.793, 9.666, 21.454], [7.794, 9.661, 23.034], [9.053, 2.653, 21.449], [4.05, 6.057, 19.126], [7.797, 6.161, 23.035], [7.798, 2.658, 23.032], [9.317, 0.014, 17.435], [6.253, 4.081, 12.056], [3.836, 7.918, 23.414], [9.228, 5.738, 15.684], [4.942, 2.629, 17.716], [9.047, 6.163, 21.45], [4.209, 9.821, 19.005], [7.426, 0.347, 17.288], [1.395, 7.913, 23.462], [6.702, 1.67, 15.812], [2.544, 6.163, 23.039], [9.199, 2.7, 19.342], [6.33, 2.661, 21.641], [0.48, 4.603, 16.121], [10.096, 6.404, 17.679], [0.982, 4.669, 18.063], [1.081, 2.66, 21.642], [6.653, 4.409, 23.462], [0.686, 0.416, 18.17], [6.128, 9.616, 18.289], [3.079, 3.092, 15.513], [2.546, 2.661, 23.036], [4.001, 0.132, 17.041], [2.089, 6.412, 18.559], [1.073, 6.163, 21.648], [4.651, 7.873, 19.727], [1.071, 9.664, 21.648], [6.339, 7.805, 17.163], [2.542, 9.664, 23.038], [9.088, 7.913, 23.405], [7.914, 4.515, 19.144], [4.672, 1.824, 15.898], [3.837, 0.913, 23.411], [3.802, 2.659, 21.453], [6.515, 3.966, 17.839], [6.322, 6.164, 21.651], [1.4, 4.41, 23.462], [10.458, 7.914, 21.934], [5.213, 4.41, 21.938], [7.544, 2.081, 18.442], [3.788, 0.37, 14.608], [0.207, 2.623, 17.834], [9.044, 9.664, 21.448], [10.213, 1.033, 19.836], [1.605, 9.118, 18.036], [6.648, 7.912, 23.465], [10.319, 7.745, 19.829], [5.528, 3.782, 15.227], [1.395, 0.916, 23.463], [8.002, 4.047, 16.371], [8.864, 6.317, 19.419], [5.024, 0.922, 19.833], [3.841, 4.412, 23.407], [9.087, 0.908, 23.407], [0.952, 2.571, 15.566], [8.054, 2.273, 13.568], [7.487, 7.375, 18.685], [3.053, 6.041, 15.244], [2.776, 10.08, 15.873], [7.276, 3.259, 14.88], [1.382, 0.557, 16.179], [10.472, 6.862, 14.681], [3.929, 4.477, 14.812], [10.355, 4.481, 19.739], [2.092, 2.035, 11.827], [5.052, 4.346, 19.785], [2.524, 0.981, 19.061], [7.184, 8.502, 14.071], [4.365, 0.393, 12.975], [2.581, 8.41, 15.178], [7.793, 7.057, 15.857], [1.635, 7.028, 14.334], [0.844, 7.635, 18.455], [6.912, 9.432, 15.933]]}, "run_times": ["melt and quench of 2 cells with the learned potential PET-MAD, 64 runs (164 atoms): 2,008 to 5,995 s each on 4 vCPUs (AMD EPYC, Intel Xeon).", "r²SCAN relaxation, 128 runs (164 atoms): 88 to 833 s each on 16 vCPUs (AMD EPYC, Intel Xeon).", "HSE06 single point, 4 runs (164 atoms): 411 to 614 s each on 16 vCPUs (AMD EPYC)."]}